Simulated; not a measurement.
{"formula": "DyPSe3S", "space_group": "P-1", "property": "point defect", "of": {"defect": "Se vacancy", "site": ["Se", "2i", 0.0737, 0.0423, 0.7344]}, "method": {"name": "r²SCAN+rVV10 supercell at one k-point, searched from several starting structures in PBEsol, corrected for its size, and set against HSE06's band edges", "program": "VASP 6.6.1, with our DFT code for the band edges and the permittivity, and pydefect 0.10.1 for the correction", "known_error": "Seven anion vacancies' levels were 0.6 eV from measured ones on average; formation energies were 0.5 eV off for Schottky and Frenkel pairs, nearly all in halides, and a like calculation of neutral oxygen vacancies was 0.8 eV off."}, "notes": ["The remaining notes are on the crystal's structure and ground state.", "Dy is calculated as trivalent, with its 4f electrons held in the core, so their moment and levels are left out. Its PAW file is pslibrary's, regenerated with an added f projector that was set by agreement with VASP.", "The gap in r²SCAN+rVV10 is typically 20 to 30% too narrow, by our tests."], "caution": "Some of these results are doubtful; see the notes after them.", "structure": {"cell": {"a": 6.641, "b": 6.8, "c": 7.163, "alpha": 84.93, "beta": 88.43, "gamma": 80.18}, "sites": [["Dy", "2i", 0.2116, 0.1968, 0.0656], ["P", "2i", 0.3076, 0.7705, 0.7989], ["Se", "2i", 0.0737, 0.0423, 0.7344], ["Se", "2i", 0.1222, 0.5321, 0.7683], ["Se", "2i", 0.4267, 0.2612, 0.3841], ["S", "2i", 0.3951, 0.7777, 0.073]], "relaxed_in": "r²SCAN+rVV10", "starting_structure": "a calculated one from the Open Quantum Materials Database"}, "values": {"host_band_gap_eV": 2.12, "stable_charges": [2, 1, 0], "further_charges_may_be_stable": true, "transition_levels": [{"charges": "+2/+1", "above_valence_band_eV": 0.08, "below_conduction_band_eV": 2.04}, {"charges": "+1/0", "above_valence_band_eV": 0.48, "below_conduction_band_eV": 1.65}], "formation_energy_with_fermi_level_at_valence_band_top_eV": {"+2": 0.55, "+1": 0.64, "0": 1.11}, "formation_energy_with_fermi_level_in_mid_gap_eV": 1.11, "growth_for_these_energies": {"favours_the_defect": "most", "chemical_potentials_from_elements_at_0_K_eV": {"Se": -0.14}, "in_equilibrium_with": ["the phases into which the crystal would decompose, in its place", "solid DyPSe₄ from OQMD", "solid Dy₈Se₁₅ (structure by analogy)", "solid PSe from the Materials Project"]}, "opposite_growth": {"chemical_potentials_from_elements_at_0_K_eV": {"Se": 0.0}, "in_equilibrium_with": ["the phases into which the crystal would decompose, in its place", "elemental Se"], "adds_to_formation_energy_eV": 0.14}, "unpaired_electrons": {"+2": 0, "+1": 1, "0": 0}, "capture_of_a_carrier": {"charge_before": 1, "captures": "electron", "zero_phonon_line_eV": 1.65, "relaxation_energy_eV": 0.53, "mean_phonon_energy_meV": 27, "huang_rhys_factor": 19.5, "classical_barrier_to_nonradiative_capture_eV": 0.58, "emission_peak_if_radiative_eV": 1.11, "emission_width_at_300_K_eV": 0.41}}, "ground_state": {"method": "r²SCAN+rVV10", "program": "our DFT code", "energy_above_hull_meV_per_atom": 12, "magnetic_order_without_4f_moments": "none"}, "notes_on_the_results": {"notes": ["Charges from +2 to 0 were calculated, in a supercell of 48 atoms whose images lie 11.0 Å apart. There, at one mean-value k-point, away from Γ, VASP relaxed seven defect structures with PBEsol, and then, with r²SCAN+rVV10, the best at each charge that the defect held. A relaxation stops, often at its first step in the second functional, once it is predicted to gain under 4 meV more in the first or 8 meV in the second, and that gain is counted. One that runs out of steps may have up to 50 meV left. The size correction (after Kumagai and Oba) uses a static permittivity of 5.5 to 10.9 by axis. Of three sites it is on the one that is lowest at a charge of +2, by 0.03 and 0.28 eV in PBEsol. Its other charges were started only there, and on another site its levels may differ.", "Aligned by the mean electrostatic potential, HSE06's valence-band top lies 0.29 eV below r²SCAN+rVV10's, and its conduction-band bottom 0.27 eV above r²SCAN+rVV10's, whose gap is 1.57 eV with the supercell's settings. The 4f electrons of Dy are held in the core, so any band edge, level or trapping that they would bring is left out. Unless it is said below, a deep level stays put while those edges move, so its depth changes by that edge's shift.", "At a charge of +2, its nearest P (at first 2.23 Å away) moves about 0.5 Å outwards. At a charge of +1, with one unpaired electron and 79% of the atoms' spin on two Se, its nearest P (at first 2.23 Å away) moves about 0.4 Å inwards. At a charge of 0, its nearest P (at first 2.23 Å away) moves about 0.3 Å inwards.", "These energies put the crystal 12 meV per atom above its competing phases of other formulas, which is within the functional's error, so it is taken as level with them, which narrows the chemical potentials' range or fixes them.", "At a charge of +1 the defect can capture an electron from the conduction-band bottom, which frees 1.65 eV. The atoms then move, by 4.7 amu^½ Å in mass-weighted distance, and give 0.53 eV to phonons, so the emission peaks at 1.11 eV. Of that relaxation, 0.08 eV is the correction for the cell's size, mostly for the ions' polarisation beyond it. The motion and its forces are only those within the cell. By the forces that set off that motion, the phonons' mean energy is 27 meV, and so the Huang–Rhys factor is 20. That makes the band 0.28 eV wide at half its height in the cold, and 0.41 eV at 300 K. The two states' parabolas cross 0.58 eV up, which is the classical barrier to capture without light. Any error in HSE06's gap passes into these energies. Stiff modes rule the phonons' mean energy, so the Huang–Rhys factor is a lower bound. In our tests in GaN, this method's emission peaks were 0.15 to 0.9 eV too low.", "No run was made at a negative charge, since the search stops where PBEsol shows no level of the defect's own for more electrons, so such a state isn't ruled out. That near the valence-band top, and at so high a charge, (+2/+1) may not lie in the gap at all, given the error of the correction for the cell's size.", "The level (+2/+1) lies inside r²SCAN's own valence band, and would leave the gap if it moved with that edge to HSE06's. By this method, the last hole at a charge of +2 is bound hardly more deeply, if at all, than one that traps itself in the perfect crystal, which gains 0.25 eV with its self-interaction avoided. So it may belong or pass to the host, and that charge may not be stable."]}, "run_times": {"this_property": ["Our DFT code, r²SCAN single point (12 atoms, 36 k-points): 14 s on 4 vCPUs (Intel Xeon).", "Our DFT code, r²SCAN single point (12 atoms, 140 k-points): 19 s on 16 vCPUs (Intel Xeon).", "Our DFT code, r²SCAN single point with band energies, 2 runs (12 atoms, 36 k-points): 10 s (bands at 66 k-points) and 12 s (bands at 126 k-points) on 16 vCPUs (AMD EPYC).", "Our DFT code, r²SCAN single point with band energies, 2 runs (12 atoms): 24 s (36 k-points, bands at 15 k-points) and 33 s (60 k-points, bands at 4 k-points) on 4 vCPUs (Intel Xeon).", "Our DFT code, HSE06 single point with band energies (12 atoms, 36 k-points, bands at 5 k-points): 3.9 min on 16 vCPUs (AMD EPYC).", "Our DFT code, r²SCAN DFPT Γ-point phonons, permittivity and Born charges with their ground state (12 atoms, 48 k-points, 576-point k-mesh for the field's response in a reduced basis): 11 min on 16 vCPUs (AMD EPYC).", "pydefect, finite-size charge corrections, 9 runs: 2 s each on 4 vCPUs, summing to 18 s.", "Its runs, timed or not, include those on the perfect crystal, and any on an element, but not those behind its hull of competing phases."]}}